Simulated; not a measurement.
{"formula": "UO2Cl2", "space_group": "Pnma", "property": "point defect", "of": {"defect": "S on Cl's site"}, "method": {"name": "HSE06 supercell at one k-point, with the atoms held where r²SCAN left them after a search in PBEsol, and corrected for its size", "program": "VASP 6.6.1, with our DFT code for the band gap and the permittivities, our DFT code for the search for higher spins, and pydefect 0.10.1 for the correction"}, "notes": ["Charges from +3 to −1 were calculated, in a supercell of 60 atoms whose images lie 10.3 Å apart. There, at one mean-value k-point, away from Γ, VASP relaxed 16 defect structures with PBEsol, and then, with r²SCAN, the best at each charge that the defect held. A relaxation stops, often at its first step in the second functional, once it is predicted to gain under 4 meV more in the first or 8 meV in the second, and that gain is counted. One that runs out of steps may have up to 50 meV left. The size correction (after Kumagai and Oba) uses a static permittivity of 5.3 to 14.3 by axis.", "Only the nearest neighbours are listed, so longer bonds may be left out.", "The remaining notes are on the crystal's structure and ground state.", "Where empty 5f levels set the gap, that in r²SCAN can be far narrower than a hybrid functional's, and we haven't tested it against measurement.", "With spin–orbit coupling a gap in r²SCAN is usually too narrow, so it needn't be nearer the real one than the gap without."], "caution": "Some of these results are doubtful; see the notes after them.", "values": {"host_band_gap_eV": 3.43, "stable_charges": [3, 1, 0, -1], "transition_levels": [{"charges": "+3/+1", "above_valence_band_eV": null, "below_conduction_band_eV": null}, {"charges": "+1/0", "above_valence_band_eV": null, "below_conduction_band_eV": null}, {"charges": "0/-1", "above_valence_band_eV": 2.45, "below_conduction_band_eV": 0.98}]}, "structure": {"cell": {"a": 5.792, "b": 8.471, "c": 8.79}, "sites": [["U", "4c", 0.0665, 0.25, 0.0699], ["O", "4c", 0.2999, 0.25, 0.9449], ["O", "4c", 0.3334, 0.25, 0.2908], ["Cl", "8d", 0.1824, 0.558, 0.1256]], "relaxed_in": "r²SCAN", "starting_structure": "a measured one from the Crystallography Open Database"}, "ground_state": {"method": "r²SCAN", "program": "our DFT code", "energy_above_hull_meV_per_atom": 0, "magnetic_order": "none"}, "notes_on_the_results": {"notes": ["VASP then ran HSE06 on five of the defect's structures and on the perfect cell, with the atoms held. Those are the states that were stable in r²SCAN or might become so, and the hybrid hasn't tested any other charge. The valence-band top is the perfect cell's highest level, moved by r²SCAN's step from its k-point to the true top, and the gap of 3.4 eV is HSE06's by our DFT code. These values leave out spin–orbit coupling, which narrows the ground state's gap by 0.34 eV.", "As the Fermi level rises through the gap, the defect's charge goes from +3 to +1, then 0, then −1. A charge between +3 and +1 may be stable too. (0/−1) lies 2.45 eV above the valence-band top and 0.98 eV below the conduction-band bottom.", "At a charge of −1, it has 2 U at 2.60 Å, 4 O at 3.12 to 3.29 Å and 2 Cl at 3.19 to 3.30 Å, where Cl had 2 U at 2.74 to 2.77 Å, 4 O at 3.11 to 3.29 Å and 2 Cl at 3.21 to 3.25 Å. At a charge of 0, with one unpaired electron and 80% of the atoms' spin on one S, it has 2 U at 2.75 to 2.79 Å, 5 O at 3.09 to 3.31 Å and 3 Cl at 3.25 to 3.32 Å, where Cl had 2 U at 2.74 to 2.77 Å, 5 O at 3.11 to 3.38 Å and 2 Cl at 3.21 to 3.25 Å, and lies 0.3 Å off the site. At a charge of +1, it has 1 Cl at 2.07 Å, 2 U at 2.80 Å and 2 O at 3.23 Å, where Cl had 2 U at 2.74 to 2.77 Å, 4 O at 3.11 to 3.29 Å and 2 Cl at 3.21 to 3.25 Å (of which 2 O are now 3.43 to 3.73 Å away and 1 Cl is now 3.50 Å away), and lies 0.7 Å off the site. At a charge of +3, it has 3 Cl at 1.99 to 2.86 Å and 2 O at 3.20 to 3.39 Å, where Cl had 2 U at 2.74 to 2.77 Å, 4 O at 3.11 to 3.29 Å and 2 Cl at 3.21 to 3.25 Å (of which 2 U are now 2.98 to 3.22 Å away, 2 O are now 3.34 to 3.77 Å away and 1 Cl is now 3.51 Å away), and lies 1.1 Å off the site, and one Cl atom has moved 2.5 Å towards the defect's site.", "Where a closed shell's last filled and first empty orbitals lay close in energy and were at least partly localised, our DFT code relaxed it in r²SCAN both without spin and as a triplet. For the charge of −1, where they lay 0.77 eV apart, the triplet puts an electron into the conduction band, and so isn't counted as a state of the defect; its total energy is 0.66 eV higher than the closed shell's. Our DFT code then ran HSE06 on both spins, each held at its own structure in r²SCAN. In HSE06 the triplet at −1 puts a carrier into a band. At the closed shell's structure instead, the triplet lies 1.08 eV higher than the closed shell. No state with opposed spins and no net moment was sought.", "Much of the conduction-band bottom lies on U, whose 5f levels r²SCAN misplaces, so the defect's levels are less sure than usual.", "The charge 0 is stable by only 0.11 eV, which is within this method's error, so it may not be stable at all. In the study in r²SCAN, the last hole at a charge of +3 is bound hardly more deeply, if at all, than one that traps itself in the perfect crystal, which gains 0.79 eV with its self-interaction avoided. So it may belong or pass to the host, and that charge may not be stable. HSE06 often makes so wide a gap too narrow, by a few tenths of an eV or, in the widest, by over 2 eV, so levels may lie further from one edge or both than is given, and one just inside the true gap may be missed.", "At a charge of +1 this S may be lower if it bonds to a chalcogen atom of the host's, which the search didn't try at that charge. So the values that this is likeliest to change aren't given, and the others are for the structures that were found.", "With two or more holes, this defect may have a lower structure than the search found, since the atoms around it can then bond or move in more ways than were tried. So the values that this is likeliest to change aren't given, and the others are for the structures that were found."], "on_the_method": {"known_error": "Only two deep acceptors' levels were checked, which were 0.06 and 0.13 eV deeper than measured."}}, "run_times": {"this_property": ["Our DFT code, r²SCAN single point (20 atoms, 24 k-points): 41 s on 4 vCPUs (AMD EPYC).", "Our DFT code, HSE06 single point with band energies (20 atoms, 36 k-points, bands at 3 k-points): 5.5 min on 16 vCPUs (Intel Xeon).", "Our DFT code, r²SCAN single point with band energies (20 atoms, 54 k-points, bands at 4 k-points): 10 s on 4 vCPUs (AMD EPYC).", "Our DFT code, r²SCAN DFPT Γ-point phonons, permittivity and Born charges with their ground state (20 atoms, 54 k-points, 96-point k-mesh for the field's response in a reduced basis): 18 min on 16 vCPUs (Intel Xeon).", "pydefect, finite-size charge corrections, 24 runs: 2 to 4 s each on 4 vCPUs, summing to 54 s.", "Our DFT code, r²SCAN relaxation of a supercell's atoms, to compare its spins, 2 runs (60 atoms, 1 k-point): 2.5 min (3 steps) and 40 min (spin-polarised, 6 steps) on 4 vCPUs (Intel Xeon).", "Our DFT code, HSE06 single point of a supercell, to compare its spins, 3 runs (60 atoms, 1 k-point): from 5.2 min to 54 min (spin-polarised) on 4 vCPUs (Intel Xeon), summing to 72 min.", "Its runs, timed or not, include those on the perfect crystal, and the semilocal search for the defect's structures."]}}